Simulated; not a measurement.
{"formula": "PtGeSe", "space_group": "Pca2_1", "property": "point defect", "of": {"defect": "O on Se's site"}, "method": {"name": "HSE06 supercell at one k-point, with the atoms held where r²SCAN left them after a search in PBEsol, and corrected for its size", "program": "VASP 6.6.1, with our DFT code for the band gap and the permittivities, and pydefect 0.10.1 for the correction", "known_error": "This sort of defect wasn't checked systematically, but donors' levels deeper than 0.1 eV were 0.3 eV from measured ones on average, and anion vacancies' 0.5 eV."}, "notes": ["Charges from +2 to −2 were calculated, in a supercell of 48 atoms whose images lie 10.5 Å apart. There, at one mean-value k-point, away from Γ, VASP relaxed 15 defect structures with PBEsol, and then, with r²SCAN, the best at each charge that the defect held. A relaxation stops, often at its first step in the second functional, once it is predicted to gain under 4 meV more in the first or 8 meV in the second, and that gain is counted. One that runs out of steps may have up to 50 meV left. The size correction (after Kumagai and Oba) uses a static permittivity of 23 to 26 by axis.", "VASP then ran HSE06 on one of the defect's structures and on the perfect cell, with the atoms held. Those are the states that were stable in r²SCAN or might become so, and the hybrid hasn't tested any other charge. The valence-band top is the perfect cell's highest level, moved by r²SCAN's step from its k-point to the true top, and the gap of 0.9 eV is HSE06's by our DFT code. These values leave out spin–orbit coupling, which hardly changes the ground state's gap.", "An electron that might trap itself beside it wasn't sought. Only the nearest neighbours are listed, so longer bonds may be left out."], "values": {"host_band_gap_eV": 0.85, "stable_charges": [0], "transition_levels": []}, "structure": {"cell": {"a": 6.054, "b": 6.111, "c": 6.025}, "sites": [["Pt", "4a", -0.0095, 0.2605, 0], ["Ge", "4a", 0.1177, 0.6253, 0.1212], ["Se", "4a", 0.1166, 0.1368, 0.3886]], "relaxed_in": "r²SCAN", "starting_structure": "a measured one from the Crystallography Open Database"}, "ground_state": {"method": "r²SCAN", "program": "our DFT code", "energy_above_hull_meV_per_atom": 0, "magnetic_order": "none"}, "notes_on_the_results": {"notes": ["The defect is neutral at every Fermi level, with no level found in the gap. No positive state was found to be stable in the gap. No negative state was found to be stable in the gap.", "Counting from the valence-band top, the study from r²SCAN's energies, in the same gap, has no level in the gap.", "At a charge of 0, it has 1 Ge at 1.87 Å and 3 Pt at 2.43 to 2.78 Å, where Se had 1 Ge at 2.47 Å and 3 Pt at 2.58 to 2.60 Å, and lies 0.3 Å off the site.", "The remaining notes are on the crystal's structure and ground state.", "At its size, the gap in r²SCAN is typically 20 to 40% too narrow, by our tests, and can be under half the real one."]}, "run_times": {"this_property": ["Our DFT code, HSE06 single point with band energies (12 atoms, 5×5×5 k-mesh, bands at 6 k-points): 4.4 min on 16 vCPUs (AMD EPYC).", "Our DFT code, HSE06 single point (12 atoms, 5×5×5 k-mesh): 2.8 min on 16 vCPUs (AMD EPYC).", "Our DFT code, r²SCAN single point with band energies (12 atoms, 5×5×5 k-mesh, bands at 4 k-points): 18 s on 4 vCPUs (AMD EPYC).", "Our DFT code, r²SCAN DFPT Γ-point phonons, permittivity and Born charges with their ground state (12 atoms, 96 k-points, 8×8×8 k-mesh for the density and further k-points of its own for the field's response): 3.2 min on 16 vCPUs (AMD EPYC).", "pydefect, finite-size charge corrections, 14 runs: 2 s each on 4 vCPUs (AMD EPYC), summing to 28 s.", "Its runs, timed or not, include those on the perfect crystal, and the semilocal search for the defect's structures."]}}